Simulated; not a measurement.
{"series": "Ions by the loss of H from LaH2X, in the gas", "what_changes": "the ligand X", "about": "These values are gathered from the members' own records, and the series may have further members that aren't given here. A pair of members is compared in the methods that have both. The methods disagree on it if two put it in opposite orders, each by more than any stated margin, and it's otherwise too close to tell if one is within that margin. Signs are counted likewise. A percentage is null where the mean size is within the margin. Agreement between methods doesn't show that they're right.", "quantities": [{"quantity": "the threshold at 0 K of dissociative attachment, with the electron on what is lost, in eV", "methods_and_checks": ["A threshold is the least energy that an electron has to bring for the parts at rest, with no barrier or resonance calculated, and a negative one means that the step gives out energy. Single points in PySCF, in a triple-zeta basis with diffuse functions (quadruple zeta for CCSD(T)), on ωB97X-D3(BJ) structures, with a shared spin–orbit shift and, unless the value is vertical, zero-point energy. A member may never have been made. Each ion has the lowest form that any start reached. Other isomers weren't searched for, and may lie lower. Thresholds of attachment aren't checked against measurements."], "members": [{"member": "e⁻ + LaH3 → LaH2 + H⁻ (X = H)", "ωB97M-V": 2.23, "PBE0-D3(BJ)": 2.2, "r²SCAN-D4": 2.12, "B2GP-PLYP-D3(BJ)": 2.28, "CCSD(T)": 2.18}, {"member": "e⁻ + LaH2(NH2) → LaH(NH2) + H⁻ (X = NH2, amido)", "ωB97M-V": 2.28, "PBE0-D3(BJ)": 2.23, "r²SCAN-D4": 2.17, "B2GP-PLYP-D3(BJ)": 2.31, "CCSD(T)": 2.21}, {"member": "e⁻ + LaH2(OH) → LaH(OH) + H⁻ (X = OH, hydroxo)", "ωB97M-V": 2.2, "PBE0-D3(BJ)": 2.14, "r²SCAN-D4": 2.07, "B2GP-PLYP-D3(BJ)": 2.23, "CCSD(T)": 2.13}], "agreement": {"margin": 0.05, "all methods": {"on_each_member's_sign": {"agree": 3, "disagree": 0}, "on_each_pair's_order": {"agree": 1, "disagree": 0, "too_close_to_tell": 2}}, "PBE0-D3(BJ) against ωB97M-V": {"on_each_member's_sign": {"agree": 3, "disagree": 0}, "on_each_pair's_order": {"agree": 1, "disagree": 0, "too_close_to_tell": 2}, "mean_difference": -0.0467, "mean_absolute_difference_as_percent_of_the_mean_size": 2.1, "mean_absolute_difference_in_changes_between_members_as_percent_of_their_mean_size": 37.5}, "r²SCAN-D4 against ωB97M-V": {"on_each_member's_sign": {"agree": 3, "disagree": 0}, "on_each_pair's_order": {"agree": 1, "disagree": 0, "too_close_to_tell": 2}, "mean_difference": -0.117, "mean_absolute_difference_as_percent_of_the_mean_size": 5.2, "mean_absolute_difference_in_changes_between_members_as_percent_of_their_mean_size": 25.0}, "B2GP-PLYP-D3(BJ) against ωB97M-V": {"on_each_member's_sign": {"agree": 3, "disagree": 0}, "on_each_pair's_order": {"agree": 1, "disagree": 0, "too_close_to_tell": 2}, "mean_difference": 0.0367, "mean_absolute_difference_as_percent_of_the_mean_size": 1.6, "mean_absolute_difference_in_changes_between_members_as_percent_of_their_mean_size": 25.0}, "CCSD(T) against ωB97M-V": {"on_each_member's_sign": {"agree": 3, "disagree": 0}, "on_each_pair's_order": {"agree": 1, "disagree": 0, "too_close_to_tell": 2}, "mean_difference": -0.0633, "mean_absolute_difference_as_percent_of_the_mean_size": 2.8, "mean_absolute_difference_in_changes_between_members_as_percent_of_their_mean_size": 25.0}}}, {"quantity": "the threshold at 0 K of dissociative ionisation, in eV", "methods_and_checks": ["A threshold is the least energy that an electron has to bring for the parts at rest, with no barrier or resonance calculated, and a negative one means that the step gives out energy. Single points in PySCF, in a triple-zeta basis with diffuse functions (quadruple zeta for CCSD(T)), on ωB97X-D3(BJ) structures, with a shared spin–orbit shift and, unless the value is vertical, zero-point energy. A member may never have been made. Each ion has the lowest form that any start reached. Other isomers weren't searched for, and may lie lower. The check that follows covers only the members that are marked as within it. On 16 measured thresholds of dissociative ionisation (of halomethanes, three hydrides and three carbonyls), ωB97M-V is off by a mean of 0.25 eV (2.1%), which passes the limit of 3% that was set beforehand, as do its trends."], "members": [{"member": "e⁻ + LaH2(NH2) → LaH(NH2)⁺ + H + 2 e⁻ (X = NH2, amido)", "ωB97M-V": 8.14, "PBE0-D3(BJ)": 8.01, "r²SCAN-D4": 8.04, "B2GP-PLYP-D3(BJ)": 8.01, "CCSD(T)": 8.1}, {"member": "e⁻ + LaH2(OH) → LaH(OH)⁺ + H + 2 e⁻ (X = OH, hydroxo)", "ωB97M-V": 8.13, "PBE0-D3(BJ)": 8.01, "r²SCAN-D4": 8.04, "B2GP-PLYP-D3(BJ)": 8.02, "CCSD(T)": 8.09}], "agreement": {"margin": 0.05, "all methods": {"on_each_member's_sign": {"agree": 2, "disagree": 0}, "on_each_pair's_order": {"agree": 0, "disagree": 0, "too_close_to_tell": 1}}, "PBE0-D3(BJ) against ωB97M-V": {"on_each_member's_sign": {"agree": 2, "disagree": 0}, "on_each_pair's_order": {"agree": 0, "disagree": 0, "too_close_to_tell": 1}, "mean_difference": -0.125, "mean_absolute_difference_as_percent_of_the_mean_size": 1.5, "mean_absolute_difference_in_changes_between_members_as_percent_of_their_mean_size": null}, "r²SCAN-D4 against ωB97M-V": {"on_each_member's_sign": {"agree": 2, "disagree": 0}, "on_each_pair's_order": {"agree": 0, "disagree": 0, "too_close_to_tell": 1}, "mean_difference": -0.095, "mean_absolute_difference_as_percent_of_the_mean_size": 1.2, "mean_absolute_difference_in_changes_between_members_as_percent_of_their_mean_size": null}, "B2GP-PLYP-D3(BJ) against ωB97M-V": {"on_each_member's_sign": {"agree": 2, "disagree": 0}, "on_each_pair's_order": {"agree": 0, "disagree": 0, "too_close_to_tell": 1}, "mean_difference": -0.12, "mean_absolute_difference_as_percent_of_the_mean_size": 1.5, "mean_absolute_difference_in_changes_between_members_as_percent_of_their_mean_size": null}, "CCSD(T) against ωB97M-V": {"on_each_member's_sign": {"agree": 2, "disagree": 0}, "on_each_pair's_order": {"agree": 0, "disagree": 0, "too_close_to_tell": 1}, "mean_difference": -0.04, "mean_absolute_difference_as_percent_of_the_mean_size": 0.5, "mean_absolute_difference_in_changes_between_members_as_percent_of_their_mean_size": null}}}, {"quantity": "the threshold at 0 K of dissociative attachment, with the electron on what remains, in eV", "methods_and_checks": ["A threshold is the least energy that an electron has to bring for the parts at rest, with no barrier or resonance calculated, and a negative one means that the step gives out energy. Single points in PySCF, in a triple-zeta basis with diffuse functions (quadruple zeta for CCSD(T)), on ωB97X-D3(BJ) structures, with a shared spin–orbit shift and, unless the value is vertical, zero-point energy. A member may never have been made. Each ion has the lowest form that any start reached. Other isomers weren't searched for, and may lie lower. Thresholds of attachment aren't checked against measurements."], "members": [{"member": "e⁻ + LaH2(NH2) → LaH(NH2)⁻ + H (X = NH2, amido)", "ωB97M-V": 2.34, "PBE0-D3(BJ)": 2.18, "r²SCAN-D4": 2.32, "B2GP-PLYP-D3(BJ)": 2.11, "CCSD(T)": 2.02}, {"member": "e⁻ + LaH2(OH) → LaH(OH)⁻ + H (X = OH, hydroxo)", "ωB97M-V": 2.31, "PBE0-D3(BJ)": 2.14, "r²SCAN-D4": 2.27, "B2GP-PLYP-D3(BJ)": 2.08, "CCSD(T)": 1.98}], "agreement": {"margin": 0.05, "all methods": {"on_each_member's_sign": {"agree": 2, "disagree": 0}, "on_each_pair's_order": {"agree": 0, "disagree": 0, "too_close_to_tell": 1}}, "PBE0-D3(BJ) against ωB97M-V": {"on_each_member's_sign": {"agree": 2, "disagree": 0}, "on_each_pair's_order": {"agree": 0, "disagree": 0, "too_close_to_tell": 1}, "mean_difference": -0.165, "mean_absolute_difference_as_percent_of_the_mean_size": 7.1, "mean_absolute_difference_in_changes_between_members_as_percent_of_their_mean_size": null}, "r²SCAN-D4 against ωB97M-V": {"on_each_member's_sign": {"agree": 2, "disagree": 0}, "on_each_pair's_order": {"agree": 0, "disagree": 0, "too_close_to_tell": 1}, "mean_difference": -0.03, "mean_absolute_difference_as_percent_of_the_mean_size": 1.3, "mean_absolute_difference_in_changes_between_members_as_percent_of_their_mean_size": null}, "B2GP-PLYP-D3(BJ) against ωB97M-V": {"on_each_member's_sign": {"agree": 2, "disagree": 0}, "on_each_pair's_order": {"agree": 0, "disagree": 0, "too_close_to_tell": 1}, "mean_difference": -0.23, "mean_absolute_difference_as_percent_of_the_mean_size": 9.9, "mean_absolute_difference_in_changes_between_members_as_percent_of_their_mean_size": null}, "CCSD(T) against ωB97M-V": {"on_each_member's_sign": {"agree": 2, "disagree": 0}, "on_each_pair's_order": {"agree": 0, "disagree": 0, "too_close_to_tell": 1}, "mean_difference": -0.325, "mean_absolute_difference_as_percent_of_the_mean_size": 14.0, "mean_absolute_difference_in_changes_between_members_as_percent_of_their_mean_size": null}}}]}